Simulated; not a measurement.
{"formula": "MnRh4Ir", "space_group": "Cmmm", "property": "plasma frequency and Fermi velocity", "method": {"name": "r²SCAN", "program": "The DFT code and BoltzTraP2 26.3.1", "known_error": "In our tests on 28 metals, its plasma frequencies missed the measured ones by 13% in the median and were mostly too high, most of all in the magnets Fe and FeSn, at 1.7 and 2.6 times the measured."}, "notes": ["BoltzTraP2 interpolated the bands from 2621 irreducible k-points. The sums over the Fermi surface are at 300 K, without spin–orbit coupling. The plasma frequency is Drude's, unscreened. All electrons are taken to have one mean free path λ, which isn't calculated. Correlations that make electrons heavier are left out.", "These are the figures of the magnetic order that is given, and can change much with that order.", "The remaining notes are on the crystal's structure and ground state.", "r²SCAN can give a metal moments that are too large, or that the real one lacks, and can choose the wrong order."], "values": {"plasma_frequency_eV": 5.57, "rms_fermi_velocity_1e5_m_per_s": 4.16, "resistivity_times_mean_free_path_1e-16_ohm_m2": 7.26, "lowest_plasma_frequency_eV": 4.47, "highest_plasma_frequency_eV": 6.07, "resistivity_times_mean_free_path_along_best_axis_1e-16_ohm_m2": 6.33, "resistivity_times_mean_free_path_along_worst_axis_1e-16_ohm_m2": 10.1, "spin_polarisation_of_current_percent": 16}, "structure": {"cell": {"a": 3.799, "b": 11.443, "c": 3.793}, "sites": [["Mn", "2a", 0, 0, 0], ["Rh", "4i", 0, 0.3331, 0], ["Rh", "4j", 0, 0.1653, 0.5], ["Ir", "2c", 0.5, 0, 0.5]], "relaxed_in": "r²SCAN", "starting_structure": "a calculated one from the Alexandria database"}, "ground_state": {"method": "r²SCAN", "program": "dft", "energy_above_hull_meV_per_atom": 14, "magnetic_order": "ferromagnetic"}, "notes_on_the_results": {"notes": ["The plasma frequency is 6.07 eV along c, 6.01 along a and 4.47 along b, with a root mean square of 5.57.", "The resistivity times λ is 6.33 × 10⁻¹⁶ Ω m² along c, 6.39 along a and 10.1 along b, with a harmonic mean of 7.26.", "The mean plasma frequency is 4.25 eV for the majority spin and 3.60 eV for the minority spin, which add in squares. In these sums the two spins have 0.63 and 0.31 states per eV and atom, with root-mean-square velocities of 3.88 and 4.66 × 10⁵ m/s. With one relaxation time, the current's spin polarisation is 16%, in favour of the majority spin."]}, "run_times": {"this_property": ["r²SCAN single point with band energies, 12 runs (6 atoms, 972 k-points, spin-polarised): from 14 s (bands at 525 k-points) to 20 s (bands at 320 k-points) on 16 vCPUs (AMD EPYC), summing to 3.4 min.", "BoltzTraP2, band interpolation and Boltzmann transport, 4 runs (6 atoms): from 12 s (18 bands, 375 irreducible k-points) to 58 s (18 bands, 2,621 irreducible k-points) on 4 vCPUs (Intel Xeon), summing to 1.8 min.", "Together these used 61 vCPU-minutes."]}}